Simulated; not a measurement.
{"formula": "KIn2Br3", "space_group": "I4/mmm", "property": "relaxed structure and formation energy", "method": {"name": "r²SCAN+rVV10", "program": "dft"}, "notes": ["A learned potential took the relaxation's first steps, and DFT finished it. No distortion of lower symmetry was looked for, except any that an order of spins or orbitals brings, so the crystal may be unstable against one.", "The hull is built from a list of measured and predicted phases of these elements, in the same method. Most of those were relaxed by a learned potential and then loosely by DFT, which in a few left the potential's cell as it was.", "A label such as Br1 counts that element's sites, in the structure's order.", "The formation energy is relative to bcc K, fcc In and solid Br₂.", "Our list of phases has no other structure of this formula, so none was compared.", "The gap of a halide in r²SCAN+rVV10 is typically 25 to 35% too narrow, by our tests."], "structure": {"cell": {"a": 4.624, "c": 19.697}, "sites": [["K", "2a", 0, 0, 0], ["In", "4e", 0, 0, 0.3338], ["Br", "2b", 0, 0, 0.5], ["Br", "4e", 0, 0, 0.1636]], "relaxed_in": "r²SCAN+rVV10", "before_relaxation": {"source": "a calculated one from the Alexandria database", "space_group": "I4/mmm", "cell": {"a": 4.719, "c": 20.081}, "sites": [["K", "2a", 0, 0, 0], ["In", "4e", 0, 0, 0.3343], ["Br", "2b", 0, 0, 0.5], ["Br", "4e", 0, 0, 0.165]]}}, "values": {"formation_energy_eV_per_atom": -1.104, "energy_above_hull_meV_per_atom": 50, "cohesive_energy_eV_per_atom": 2.88, "band_gap_eV": 1.77, "gap_is_direct": false, "least_direct_gap_eV": 1.79, "density_g_per_cm3": 4.01, "volume_Å3_per_atom": 35.1, "magnetic_order": "none", "dimensions_of_bonding": 3, "is_polar": false, "nearest_neighbours_Å": {"K–Br": 3.22, "In–Br": 3.27}, "neighbours": {"K": "6 Br (2 at 3.22 and 4 at 3.27 Å) [KBr₆ octahedron]", "In": "6 Br (5 at 3.27 and 1 at 3.35 Å) [InBr₆ octahedron]", "Br1": "4 K at 3.27 Å and 2 In at 3.27 Å", "Br2": "1 K at 3.22 Å and 5 In (4 at 3.27 and 1 at 3.35 Å)"}, "lowest_mixture_of_other_formulas": [{"formula": "InBr", "space_group": "Cmcm", "share_of_atoms": 0.667, "formation_energy_eV_per_atom": -0.741, "structure_is_from": "the Materials Project"}, {"formula": "KBr", "space_group": "Fm-3m", "share_of_atoms": 0.333, "formation_energy_eV_per_atom": -1.979, "structure_is_from": "the Materials Project"}], "energy_above_that_mixture_meV_per_atom": 50}, "notes_on_the_results": {"notes": ["Through its 6 Br, In shares edges with 8 In, and corners with 5 In (In–Br–In 178 to 180°). That count leaves out K.", "The relaxed crystal is itself among the listed phases, one from Alexandria.", "No moments survive from a start with parallel spins.", "The band gap is indirect, from a point near k = (0.5, 0, 0) to the zone-boundary point k = (0.5, 0, 0.5). At their nearest, the two edges' k-points lie 0.16 Å⁻¹ apart. The least direct gap lies at the zone-boundary point k = (0.5, 0, 0.5). Here k is in the reciprocal axes of the conventional cell."], "on_the_method": {"known_error": "On compounds with a large volume per atom in our tests, it missed measured formation enthalpies by 0.06 eV per atom and volumes by 1.7% on average. Its competing phases and elements may have used any of our builds. Put on one zero, their energies agreed within 0.13 meV per atom in nine of ten, but about one magnetic run in fifty ended in another state."}}, "run_times": {"relaxation_and_ground_state": ["The learned potential PET-MAD, first guess at the structure, which DFT may not use (6 atoms): 8 s on 4 vCPUs (AMD EPYC).", "r²SCAN+rVV10 single point (6 atoms, 75 k-points, spin-polarised): 8 s on 4 vCPUs (Intel Xeon).", "r²SCAN+rVV10 relaxation (6 atoms, 75 k-points, 6 steps): 10 s on 4 vCPUs (Intel Xeon).", "r²SCAN+rVV10 relaxation (6 atoms, 243 k-points, 4 steps): 5 s on 16 vCPUs (Intel Xeon).", "r²SCAN+rVV10 single point with band energies, 3 runs (6 atoms, 75 k-points): from 5 s (bands at 11 k-points) to 12 s (bands at 34 k-points) on 4 vCPUs (Intel Xeon), summing to 28 s.", "Together these used 4.9 vCPU-minutes."]}}